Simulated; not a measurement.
{"formula": "ThZr2F12", "space_group": "C2/m", "property": "infrared spectrum", "method": {"name": "r²SCAN, from the harmonic vibrations at Γ and the Born charges", "program": "dft", "known_error": "In our tests of r²SCAN on 200 measured infrared and Raman lines of 41 crystals, half of the frequencies were within 1.6% and nine in ten within 7%, soft ones worst, but no intensity was compared with a measurement."}, "notes": ["By symmetry, the optical modes are 22Ag + 20Bg, seen in Raman spectra alone; and 19Au + 26Bu, seen in infrared spectra alone.", "Only a few kinds of bond are examined in naming a mode's motion, so it may also stretch others.", "The lines are at their harmonic, transverse frequencies. Stability away from Γ wasn't calculated. Intensities are areas, averaged over directions and for a mole of the formula as it's written. A relative one has the largest as 100, and is null where symmetry forbids the line. Brackets give the direction of the field that is absorbed. Only the main shares of the kinetic energy are given.", "The values leave out spin–orbit coupling.", "The remaining notes are on the crystal's structure and ground state.", "The gap of a halide in r²SCAN is typically 25 to 35% too narrow, by our tests."], "caution": "Some of these results are doubtful; see the notes after them.", "structure": {"cell": {"a": 12.583, "b": 10.548, "c": 7.878, "beta": 127.99}, "sites": [["Th", "4g", 0, 0.2216, 0], ["Zr", "4i", 0.189, 0, 0.5706], ["Zr", "4i", 0.3514, 0, 0.2266], ["F", "2a", 0, 0, 0], ["F", "2c", 0, 0, 0.5], ["F", "4h", 0, 0.3882, 0.5], ["F", "4i", 0.2226, 0, 0.8606], ["F", "4i", 0.2881, 0, 0.4286], ["F", "8j", 0.0668, 0.3734, 0.8659], ["F", "8j", 0.08, 0.139, 0.3365], ["F", "8j", 0.1834, 0.3515, 0.2802], ["F", "8j", 0.212, 0.1441, 0.1123]], "relaxed_in": "r²SCAN", "starting_structure": "a measured one from the Crystallography Open Database"}, "values": {"infrared_active_lines": 45, "strongest_line_cm-1": 441, "its_intensity_km_per_mol": 887, "total_intensity_km_per_mol": 7141, "highest_polar_longitudinal_frequency_cm-1": 629, "lines": [{"frequency_cm-1": 63, "symmetry": "Bg", "relative_intensity": null, "raman_active": true, "kinetic_energy": "F 60%, Th 21%, Zr 19%"}, {"frequency_cm-1": 70, "symmetry": "Bg", "relative_intensity": null, "raman_active": true, "kinetic_energy": "F 64%, Th 26%"}, {"frequency_cm-1": 79, "symmetry": "Bu (⊥ b)", "relative_intensity": 0, "raman_active": false, "kinetic_energy": "F 78%"}, {"frequency_cm-1": 83, "symmetry": "Au (∥ b)", "relative_intensity": 0, "raman_active": false, "kinetic_energy": "F 98%"}, {"frequency_cm-1": 90, "symmetry": "Bg", "relative_intensity": null, "raman_active": true, "kinetic_energy": "Th 70%, Zr 17%"}, {"frequency_cm-1": 95, "symmetry": "Au (∥ b)", "relative_intensity": 0, "raman_active": false, "kinetic_energy": "F 94%"}, {"frequency_cm-1": 96, "symmetry": "Bu (⊥ b)", "relative_intensity": 1, "raman_active": false, "kinetic_energy": "F 75%"}, {"frequency_cm-1": 110, "symmetry": "Bg", "relative_intensity": null, "raman_active": true, "kinetic_energy": "F 91%"}, {"frequency_cm-1": 111, "symmetry": "Ag", "relative_intensity": null, "raman_active": true, "kinetic_energy": "F 44%, Th 38%, Zr 18%"}, {"frequency_cm-1": 119, "symmetry": "Bu (⊥ b)", "relative_intensity": 2, "raman_active": false, "kinetic_energy": "F 92%"}, {"frequency_cm-1": 120, "symmetry": "Ag", "relative_intensity": null, "raman_active": true, "kinetic_energy": "F 75%, Zr 23%"}, {"frequency_cm-1": 128, "symmetry": "Bg", "relative_intensity": null, "raman_active": true, "kinetic_energy": "F 65%, Th 26%"}, {"frequency_cm-1": 131, "symmetry": "Au (∥ b)", "relative_intensity": 5, "raman_active": false, "kinetic_energy": "F 85%"}, {"frequency_cm-1": 133, "symmetry": "Bu (⊥ b)", "relative_intensity": 0, "raman_active": false, "kinetic_energy": "Zr 43%, F 40%, Th 17%"}, {"frequency_cm-1": 140, "symmetry": "Ag", "relative_intensity": null, "raman_active": true, "kinetic_energy": "F 65%, Th 25%"}, {"frequency_cm-1": 142, "symmetry": "Au (∥ b)", "relative_intensity": 35, "raman_active": false, "kinetic_energy": "Th 51%, F 44%"}, {"frequency_cm-1": 146, "symmetry": "Bg", "relative_intensity": null, "raman_active": true, "kinetic_energy": "F 86%"}, {"frequency_cm-1": 160, "symmetry": "Au (∥ b)", "relative_intensity": 0, "raman_active": false, "kinetic_energy": "F 69%, Zr 30%"}, {"frequency_cm-1": 163, "symmetry": "Bu (⊥ b)", "relative_intensity": 55, "raman_active": false, "kinetic_energy": "F 66%, Th 29%"}, {"frequency_cm-1": 164, "symmetry": "Bu (⊥ b)", "relative_intensity": 2, "raman_active": false, "kinetic_energy": "F 79%, Zr 17%"}, {"frequency_cm-1": 167, "symmetry": "Ag", "relative_intensity": null, "raman_active": true, "kinetic_energy": "F 66%, Zr 18%, Th 16%"}, {"frequency_cm-1": 172, "symmetry": "Bg", "relative_intensity": null, "raman_active": true, "kinetic_energy": "F 78%"}, {"frequency_cm-1": 172, "symmetry": "Au (∥ b)", "relative_intensity": 0, "raman_active": false, "kinetic_energy": "F 98%"}, {"frequency_cm-1": 180, "symmetry": "Ag", "relative_intensity": null, "raman_active": true, "kinetic_energy": "F 91%"}, {"frequency_cm-1": 181, "symmetry": "Bg", "relative_intensity": null, "raman_active": true, "kinetic_energy": "F 82%, Zr 17%"}, {"frequency_cm-1": 183, "symmetry": "Bu (⊥ b)", "relative_intensity": 47, "raman_active": false, "kinetic_energy": "F 69%, Zr 23%"}, {"frequency_cm-1": 186, "symmetry": "Bu (⊥ b)", "relative_intensity": 57, "raman_active": false, "kinetic_energy": "F 81%"}, {"frequency_cm-1": 197, "symmetry": "Ag", "relative_intensity": null, "raman_active": true, "kinetic_energy": "F 81%, Zr 19%"}, {"frequency_cm-1": 200, "symmetry": "Bu (⊥ b)", "relative_intensity": 16, "raman_active": false, "kinetic_energy": "F 87%"}, {"frequency_cm-1": 200, "symmetry": "Au (∥ b)", "relative_intensity": 2, "raman_active": false, "kinetic_energy": "F 94%"}, {"frequency_cm-1": 201, "symmetry": "Ag", "relative_intensity": null, "raman_active": true, "kinetic_energy": "F 62%, Zr 38%"}, {"frequency_cm-1": 213, "symmetry": "Bg", "relative_intensity": null, "raman_active": true, "kinetic_energy": "F 86%"}, {"frequency_cm-1": 220, "symmetry": "Au (∥ b)", "relative_intensity": 2, "raman_active": false, "kinetic_energy": "F 99%"}, {"frequency_cm-1": 223, "symmetry": "Ag", "relative_intensity": null, "raman_active": true, "kinetic_energy": "F 87%"}, {"frequency_cm-1": 223, "symmetry": "Bg", "relative_intensity": null, "raman_active": true, "kinetic_energy": "F 94%"}, {"frequency_cm-1": 227, "symmetry": "Bu (⊥ b)", "relative_intensity": 15, "raman_active": false, "kinetic_energy": "F 82%, Zr 18%"}, {"frequency_cm-1": 232, "symmetry": "Bu (⊥ b)", "relative_intensity": 4, "raman_active": false, "kinetic_energy": "F 67%, Zr 24%"}, {"frequency_cm-1": 238, "symmetry": "Au (∥ b)", "relative_intensity": 1, "raman_active": false, "kinetic_energy": "F 96%"}, {"frequency_cm-1": 238, "symmetry": "Bg", "relative_intensity": null, "raman_active": true, "kinetic_energy": "F 98%"}, {"frequency_cm-1": 239, "symmetry": "Ag", "relative_intensity": null, "raman_active": true, "kinetic_energy": "F 62%, Zr 38%"}, {"frequency_cm-1": 248, "symmetry": "Bu (⊥ b)", "relative_intensity": 9, "raman_active": false, "kinetic_energy": "F 87%"}, {"frequency_cm-1": 248, "symmetry": "Au (∥ b)", "relative_intensity": 3, "raman_active": false, "kinetic_energy": "F 95%"}, {"frequency_cm-1": 261, "symmetry": "Bu (⊥ b)", "relative_intensity": 8, "raman_active": false, "kinetic_energy": "F 55%, Zr 34%"}, {"frequency_cm-1": 267, "symmetry": "Ag", "relative_intensity": null, "raman_active": true, "kinetic_energy": "F 69%, Zr 31%"}, {"frequency_cm-1": 272, "symmetry": "Ag", "relative_intensity": null, "raman_active": true, "kinetic_energy": "F 54%, Zr 37%"}, {"frequency_cm-1": 277, "symmetry": "Au (∥ b)", "relative_intensity": 0, "raman_active": false, "kinetic_energy": "F 99%"}, {"frequency_cm-1": 278, "symmetry": "Bg", "relative_intensity": null, "raman_active": true, "kinetic_energy": "F 86%"}, {"frequency_cm-1": 281, "symmetry": "Bu (⊥ b)", "relative_intensity": 2, "raman_active": false, "kinetic_energy": "F 88%"}, {"frequency_cm-1": 284, "symmetry": "Ag", "relative_intensity": null, "raman_active": true, "kinetic_energy": "F 78%, Zr 20%"}, {"frequency_cm-1": 292, "symmetry": "Bg", "relative_intensity": null, "raman_active": true, "kinetic_energy": "F 83%"}, {"frequency_cm-1": 304, "symmetry": "Au (∥ b)", "relative_intensity": 8, "raman_active": false, "kinetic_energy": "F 64%, Zr 34%"}, {"frequency_cm-1": 305, "symmetry": "Ag", "relative_intensity": null, "raman_active": true, "kinetic_energy": "F 83%, Zr 15%"}, {"frequency_cm-1": 314, "symmetry": "Bu (⊥ b)", "relative_intensity": 0, "raman_active": false, "kinetic_energy": "F 82%, Zr 17%"}, {"frequency_cm-1": 318, "symmetry": "Bu (⊥ b)", "relative_intensity": 15, "raman_active": false, "kinetic_energy": "F 85%"}, {"frequency_cm-1": 324, "symmetry": "Bu (⊥ b)", "relative_intensity": 7, "raman_active": false, "kinetic_energy": "F 93%"}, {"frequency_cm-1": 325, "symmetry": "Ag", "relative_intensity": null, "raman_active": true, "kinetic_energy": "F 75%, Zr 24%"}, {"frequency_cm-1": 326, "symmetry": "Bg", "relative_intensity": null, "raman_active": true, "kinetic_energy": "F 76%, Zr 17%"}, {"frequency_cm-1": 331, "symmetry": "Bg", "relative_intensity": null, "raman_active": true, "kinetic_energy": "F 81%"}, {"frequency_cm-1": 332, "symmetry": "Au (∥ b)", "relative_intensity": 5, "raman_active": false, "kinetic_energy": "F 97%"}, {"frequency_cm-1": 344, "symmetry": "Ag", "relative_intensity": null, "raman_active": true, "kinetic_energy": "F 89%"}, {"frequency_cm-1": 351, "symmetry": "Bu (⊥ b)", "relative_intensity": 3, "raman_active": false, "kinetic_energy": "F 90%"}, {"frequency_cm-1": 356, "symmetry": "Bg", "relative_intensity": null, "raman_active": true, "kinetic_energy": "F 99%", "motion": "stretches Zr–F"}, {"frequency_cm-1": 365, "symmetry": "Au (∥ b)", "relative_intensity": 2, "raman_active": false, "kinetic_energy": "F 84%, Zr 16%"}, {"frequency_cm-1": 370, "symmetry": "Au (∥ b)", "relative_intensity": 0, "raman_active": false, "kinetic_energy": "F 91%"}, {"frequency_cm-1": 375, "symmetry": "Bu (⊥ b)", "relative_intensity": 3, "raman_active": false, "kinetic_energy": "F 96%", "motion": "stretches Zr–F"}, {"frequency_cm-1": 381, "symmetry": "Bu (⊥ b)", "relative_intensity": 39, "raman_active": false, "kinetic_energy": "F 89%", "motion": "stretches Zr–F"}, {"frequency_cm-1": 383, "symmetry": "Ag", "relative_intensity": null, "raman_active": true, "kinetic_energy": "F 93%", "motion": "stretches Zr–F"}, {"frequency_cm-1": 398, "symmetry": "Bg", "relative_intensity": null, "raman_active": true, "kinetic_energy": "F 97%", "motion": "stretches Zr–F"}, {"frequency_cm-1": 401, "symmetry": "Bu (⊥ b)", "relative_intensity": 1, "raman_active": false, "kinetic_energy": "F 92%", "motion": "stretches Zr–F"}, {"frequency_cm-1": 403, "symmetry": "Ag", "relative_intensity": null, "raman_active": true, "kinetic_energy": "F 79%, Zr 20%", "motion": "stretches Zr–F"}, {"frequency_cm-1": 405, "symmetry": "Au (∥ b)", "relative_intensity": 28, "raman_active": false, "kinetic_energy": "F 99%", "motion": "stretches Zr–F"}, {"frequency_cm-1": 410, "symmetry": "Ag", "relative_intensity": null, "raman_active": true, "kinetic_energy": "F 84%, Zr 16%", "motion": "stretches Zr–F"}, {"frequency_cm-1": 417, "symmetry": "Bg", "relative_intensity": null, "raman_active": true, "kinetic_energy": "F 88%", "motion": "stretches Zr–F"}, {"frequency_cm-1": 422, "symmetry": "Bu (⊥ b)", "relative_intensity": 95, "raman_active": false, "kinetic_energy": "F 88%", "motion": "stretches Zr–F"}, {"frequency_cm-1": 430, "symmetry": "Au (∥ b)", "relative_intensity": 60, "raman_active": false, "kinetic_energy": "F 78%, Zr 22%", "motion": "stretches Zr–F"}, {"frequency_cm-1": 437, "symmetry": "Bg", "relative_intensity": null, "raman_active": true, "kinetic_energy": "F 94%", "motion": "stretches Zr–F"}, {"frequency_cm-1": 437, "symmetry": "Ag", "relative_intensity": null, "raman_active": true, "kinetic_energy": "F 79%, Zr 21%", "motion": "stretches Zr–F"}, {"frequency_cm-1": 441, "symmetry": "Au (∥ b)", "relative_intensity": 100, "raman_active": false, "kinetic_energy": "F 82%, Zr 18%", "motion": "stretches Zr–F"}, {"frequency_cm-1": 447, "symmetry": "Bu (⊥ b)", "relative_intensity": 78, "raman_active": false, "kinetic_energy": "F 83%, Zr 17%", "motion": "stretches Zr–F"}, {"frequency_cm-1": 474, "symmetry": "Ag", "relative_intensity": null, "raman_active": true, "kinetic_energy": "F 90%", "motion": "stretches Zr–F"}, {"frequency_cm-1": 475, "symmetry": "Bg", "relative_intensity": null, "raman_active": true, "kinetic_energy": "F 79%, Zr 20%", "motion": "stretches Zr–F"}, {"frequency_cm-1": 478, "symmetry": "Bu (⊥ b)", "relative_intensity": 87, "raman_active": false, "kinetic_energy": "F 88%", "motion": "stretches Zr–F"}, {"frequency_cm-1": 578, "symmetry": "Bu (⊥ b)", "relative_intensity": 5, "raman_active": false, "kinetic_energy": "F 99%", "motion": "stretches Zr–F"}, {"frequency_cm-1": 589, "symmetry": "Au (∥ b)", "relative_intensity": 0, "raman_active": false, "kinetic_energy": "F 99%", "motion": "stretches Zr–F"}, {"frequency_cm-1": 594, "symmetry": "Ag", "relative_intensity": null, "raman_active": true, "kinetic_energy": "F 97%", "motion": "stretches Zr–F"}, {"frequency_cm-1": 619, "symmetry": "Ag", "relative_intensity": null, "raman_active": true, "kinetic_energy": "F 98%", "motion": "stretches Zr–F"}, {"frequency_cm-1": 624, "symmetry": "Bu (⊥ b)", "relative_intensity": 0, "raman_active": false, "kinetic_energy": "F 99%", "motion": "stretches Zr–F"}]}, "ground_state": {"method": "r²SCAN", "program": "dft", "energy_above_hull_meV_per_atom": 1, "magnetic_order": "none"}, "notes_on_the_results": {"notes": ["The second strongest line, at 422 cm⁻¹, is 95% as strong as the strongest, so a small error could make them change places.", "The Born charges, as means over directions and each element's atoms, are 5.88 for Th, 5.11 for Zr and −1.34 for F. A line's dipole needn't follow from the mean Born charges, since their principal values run from −2.94 to −0.52 for F."]}, "run_times": {"this_property": ["r²SCAN DFPT Γ-point phonons, permittivity and Born charges with their ground state (30 atoms, 3×3×3 k-mesh, further k-points of its own for the field's response): 99 s on 16 vCPUs (Intel Xeon)."]}}